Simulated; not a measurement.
{"formula": "CeFe4P12", "space_group": "Im-3", "property": "relaxed structure and formation energy", "method": {"name": "r²SCAN", "program": "dft", "known_error": "On compounds other than oxides and halides in our tests, it missed measured formation enthalpies by 0.06 eV per atom and volumes by 1.6% on average."}, "notes": ["A learned potential took the relaxation's first steps, and DFT finished it. No distortion of lower symmetry was looked for, except any that an order of spins or orbitals brings, so the crystal may be unstable against one.", "The hull is built from a list of measured and predicted phases of these elements, in the same method. Most of those were relaxed by a learned potential and then loosely by DFT, which in a few left the potential's cell as it was.", "In our tests the cohesive energies of 22 transition metals missed by 0.4 eV per atom on average, and a compound carries its elements' errors in proportion.", "Our list of phases has no other structure of this formula, so none was compared.", "r²SCAN leaves the 4f electron of trivalent Ce at the Fermi level, which can make an insulator a metal. A partly filled 4f shell has several states in r²SCAN, and a calculation can end in one that is up to 0.1 eV per atom above the lowest. r²SCAN puts the magnetic metals Cr, Fe and Co too low in energy beside many of their compounds, so one that has been made can seem unstable, most of all where that element is among its competing phases. In our tests, the formation energies of CoSb, Co₂P, Zr₂Co, HfCo₂, FeGe, FeSi and Cr₃Si lay about 0.1 to 0.2 eV per atom above measured ones, but those of Pt's alloys with Cr or Fe (CrPt₃, FePt, FePt₃ and Fe₃Pt) lay about as far below."], "caution": "Some of these results are doubtful; see the notes after them.", "values": {"formation_energy_eV_per_atom": -0.596, "energy_above_hull_meV_per_atom": 0, "cohesive_energy_eV_per_atom": 4.32, "band_gap_eV": 0.55, "gap_is_direct": false, "least_direct_gap_eV": 0.6, "density_g_per_cm3": 5.22, "volume_Å3_per_atom": 13.75, "magnetic_order": "none", "dimensions_of_bonding": 3, "is_polar": false, "nearest_neighbours_Å": {"Fe–P": 2.23, "Ce–P": 2.97}, "neighbours": {"Ce": "12 P at 2.97 Å and 8 Fe at 3.36 Å [distorted CeP₁₂ icosahedron]", "Fe": "6 P at 2.23 Å and 2 Ce at 3.36 Å [FeP₆ octahedron, angles 83 to 97°]", "P": "2 Fe at 2.23 Å, 2 P at 2.31 and 2.34 Å and 1 Ce at 2.97 Å"}, "shortest_distances_of_other_pairs_Å": {"Fe–Fe": 3.88}, "lowest_mixture_of_other_formulas": [{"formula": "FeP2", "space_group": "Pnnm", "share_of_atoms": 0.441, "formation_energy_eV_per_atom": -0.433, "structure_is_from": "the Materials Project"}, {"formula": "FeP4", "space_group": "C2/c", "share_of_atoms": 0.441, "formation_energy_eV_per_atom": -0.353, "structure_is_from": "the Materials Project"}, {"formula": "CeP", "space_group": "Fm-3m", "share_of_atoms": 0.118, "formation_energy_eV_per_atom": -1.767, "structure_is_from": "the Materials Project"}], "energy_above_that_mixture_meV_per_atom": -41}, "measured": ["The measured band gap is about 0.13 eV, at an unstated temperature, from the activation of conduction, on a single crystal, taken here to be of the form with space group Im-3 (quoted by Matsunami et al., arXiv:cond-mat/0601114, 2006).", "The measured thermal conductivity of the lattice is 14 W/(m K), at room temperature, by a flash diffusivity technique, on a hot-pressed polycrystal (Feigelson et al., Report CMRP-96-12(N), 2001).", "The measured electronic permittivity is 32, at room temperature, from a fit to infrared reflectance, on a single crystal (Dordevic et al., arXiv:cond-mat/9906056, 1999).", "A measured gap includes the effects of vibrations and of spin–orbit coupling, which usually narrow it, and an optical one is lower again by the exciton's binding. Where the gap is indirect, a value that isn't said to be direct or indirect may be the lowest direct gap.", "Measured: band gap 0.13 eV (filled skutterudite, single crystal, fit to activated behaviour).", "Measured: band gap 0.15 eV (optical spectroscopy).", "Measured: band gap 0.1 eV (filled skutterudite, NMR).", "Measured: optical gap 0.23 eV (filled skutterudite, optical)."], "structure": {"cell": {"a": 7.761}, "sites": [["Ce", "2a", 0, 0, 0], ["Fe", "8c", 0.25, 0.25, 0.25], ["P", "24g", 0, 0.151, 0.3513]], "relaxed_in": "r²SCAN", "before_relaxation": {"source": "a calculated one from the Materials Project", "space_group": "Im-3", "cell": {"a": 7.751}, "sites": [["Ce", "2a", 0, 0, 0], ["Fe", "8c", 0.25, 0.25, 0.25], ["P", "24g", 0, 0.1509, 0.3515]]}}, "notes_on_the_results": {"notes": ["With a gap as narrow as this crystal's, r²SCAN can put the wrong valley lowest, as it does in Ge.", "Through its 12 P, Ce shares faces with 8 Fe. Through its 6 P, Fe shares faces with 2 Ce, and corners with 6 Fe (Fe–P–Fe 121°).", "The formation energy is relative to fcc Ce, ferromagnetic bcc Fe and black P (measured enthalpies usually start from red P or else from white P, which lies higher).", "The relaxed crystal is itself among the listed phases, one from the Materials Project, and the Materials Project or the COD lists a sample in its space group.", "No moments survive from a start with parallel spins.", "The band gap is indirect, from Γ to a point near k = (0.46, 0, 0.32). The least direct gap lies at Γ. Here k is in the reciprocal axes of the conventional cell.", "At its size, the gap in r²SCAN is typically 20 to 40% too narrow, by our tests, and can be under half the real one."]}, "run_times": {"relaxation_and_ground_state": ["r²SCAN single point, 2 runs (17 atoms): 23 s (6×6×6 k-mesh) and 58 s (4×4×4 k-mesh, spin-polarised) on 4 vCPUs (AMD EPYC).", "r²SCAN relaxation (17 atoms, 5×5×5 k-mesh, 4 steps): 13 s on 16 vCPUs (AMD EPYC).", "r²SCAN single point with band energies, 3 runs (17 atoms, 5×5×5 k-mesh): from 18 s (bands at 35 k-points) to 19 s (bands at 19 k-points) on 4 vCPUs (AMD EPYC), summing to 55 s.", "Together these used 13 vCPU-minutes."]}}